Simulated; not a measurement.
{"formula": "Sr2LaSbO6", "space_group": "R-3", "property": "band gap under pressure", "method": {"name": "r²SCAN, from cells of slightly less and more volume with the shape and atoms relaxed, at 0 K", "program": "dft", "known_error": "In our tests of r²SCAN on nine mostly stiff crystals without moments, the gap's dE/d ln V was on average 1.0 eV from the measured one and its dE/dP 7 meV per GPa, though a soft crystal's error per GPa can be many times that."}, "notes": ["The slopes leave out spin–orbit coupling, which can change them.", "The remaining notes are on the crystal's structure and ground state.", "The gap in r²SCAN is typically 20 to 30% too narrow, by our tests."], "caution": "The crystal's structure or ground state is in some doubt; see the notes after the results.", "structure": {"cell": {"a": 6.062, "c": 14.357}, "sites": [["Sr", "6c", 0, 0, 0.2623], ["La", "3a", 0, 0, 0], ["Sb", "3b", 0, 0, 0.5], ["O", "18f", 0.0404, 0.433, 0.2475]], "relaxed_in": "r²SCAN", "starting_structure": "a calculated one from the Open Quantum Materials Database"}, "values": {"gap_slope_with_pressure_meV_per_GPa": 61.1, "gap_slope_with_log_volume_eV": -7.63, "least_direct_gap_slope_with_log_volume_eV": -8.54, "hydrostatic_bulk_modulus_GPa": 125}, "ground_state": {"method": "r²SCAN", "program": "dft", "energy_above_hull_meV_per_atom": 12, "band_gap_eV": 4.64, "band_gap_with_spin_orbit_eV": 4.63, "magnetic_order": "none"}, "notes_on_the_results": {"notes": ["With 2% less and more volume (steps of 0.02 in ln V), and the shape and atoms relaxed, the pressure changes by +2.61 and −2.39 GPa, which is a bulk modulus of 125 GPa. Each 1% of volume changes a by 0.28% and c by 0.44%.", "The r²SCAN gap changes by +151 meV when squeezed and by −154 meV when stretched, so dE/d ln V is −7.63 eV and dE/dP is 61.1 meV per GPa.", "The least direct gap changes by +165 meV when squeezed and by −177 meV when stretched, so its dE/d ln V is −8.54 eV and its dE/dP is 68.3 meV per GPa.", "The remaining notes are on the crystal's structure and ground state.", "The crystal lies 12 meV per atom above another structure of this formula, one from the Materials Project in space group P2_1/c."]}, "run_times": {"this_property": ["r²SCAN relaxation in a fixed cell, 5 runs (10 atoms, 7×7×7 k-mesh): from 7 s (2 steps) to 11 s (4 steps) on 16 vCPUs, summing to 43 s.", "r²SCAN single point with band energies, 3 runs (10 atoms, 4×4×4 k-mesh, bands at 44 k-points): 11 s each on 4 vCPUs (AMD EPYC), summing to 33 s.", "Together these used 14 vCPU-minutes."]}}